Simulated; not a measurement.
{"material": "BaSi2", "space_group": "P-3m1 (164)", "method": "Plane-wave PAW DFT in our DFT code, on a perfect, fully ordered crystal, which may really be disordered, or stable only at another pressure or temperature. The main method, r²SCAN, relaxed it at 0 K within its space group, and searched its primitive cell for a lower electronic or magnetic state. Its Fermi surface is in r²SCAN, PBEsol, LAK (the meta-GGA of Lebeda, Aschebrock and Kümmel), HSE06 and r²SCAN with spin–orbit coupling, all from that structure and any moments, with no further search. Spin–orbit coupling is left out unless it's named. The interpolated bands were cut into sheets at a row of energies, for a thermal mean at 295 K, and Chambers's formula was summed over the electrons' semiclassical orbits on them, without magnetic breakdown. Except in any section on phonons, the scattering isn't calculated. Every state is assumed to have either the same mean free path λ or the same relaxation time, whose size then cancels from the weak-field Hall coefficient.", "definitions": "The Hall tensor R is that of E = (R B) × J, and is negative for electrons. Its mean is a third of its trace. The Hall density is 1/|eR|, from that mean, and counts the carriers only for a single round pocket. ρλ is the resistivity times an equal path, and its mean is that of the mean conductivity. The Hall mobility is the size of the mean R over the mean resistivity, so in an anisotropic metal it mixes directions. It's left out where the anisotropy is extreme, or puts it above the mobility for every choice of axes. The ballistic conductance is per area of the named plane. x lies along a, y in the plane of a and b, and z at right angles to both.", "tests": "Our tests, as shares of a Hall tensor's largest component (or of 0.5e-10 m³/C, if that is more), for assumed scattering: in the main method, finer meshes and sheets moved about 4,000 metals' tensors at 0 K by a median 0.3%, about one in 100 by over 10%, and the worst by 56%. Our own sum over the triangles stands in for the orbits where the usual sheets failed, where ρλ differs over tenfold between directions, or where the tensors at 0 and 295 K lie very far apart. In PBEsol, VASP with BoltzTraP2 repeated 131 cells of up to 8 atoms within a median 2.5% for equal paths and 5% for equal times, though a tenth were over about 20% off, and the worst 73%. The finer settings moved the mean transverse magnetoresistance at 100 T nm by a median 0.3% of itself and up to 20%, where it's over 0.001%. HSE06's k-mesh is twice as coarse as the others', and neither it nor the phonons' meshes were tested.", "lab_check": "Our Hall coefficients missed their lab check, which was fixed beforehand for equal paths. In 15 nonmagnetic compounds at room temperature, two of them silicides and none an aluminide, the main method's differed from the measured ones by a median 59%, with one sign wrong, and 5 of 14 elements' signs were wrong too. For equal times the compounds' differed by 57%, with no sign wrong. With the phonons' own scattering they differed by 39%, with no sign wrong, in the 14 that gave a value. Most of the measurements are of films or were read off figures, and three doubtful ones were left out. Other studies of three of our worst misses, which we looked for only afterwards, differ from those used by up to tenfold and lie nearer to ours, so these figures may overstate our errors up to twofold.", "series": ["The Ba–Si system: Hall coefficients"], "doubts": ["Some of these results are doubtful; see the notes after them."], "with_the_phonons'_scattering": {"method": "The linearised Boltzmann equation was solved at 295 K, at each functional's own 0 K lattice and without spin–orbit coupling, with harmonic phonons and their couplings from density-functional perturbation theory. It leaves out thermal expansion, anharmonicity, defects and all other scattering. The mean free path is ρλ over the resistivity, averaged over three axes.", "by_method": {"r²SCAN": {"Hall_coefficient_1e-10_m3_C": {"field along a": -4.79, "field along c": -6.5, "mean": -5.36}, "resistivity_uohm_cm": {"along a": 27.1, "along c": 47.3, "mean": 31.6}, "mean_free_path_nm": 8.72, "Hall_mobility_cm2_V_s": 17.0, "cell_lengths_A": [4.058, 4.058, 5.37]}, "PBEsol": {"Hall_coefficient_1e-10_m3_C": {"field along a": -2.38, "field along c": -1.92, "mean": -2.22}, "resistivity_uohm_cm": {"along a": 22.3, "along c": 39.8, "mean": 26.2}, "mean_free_path_nm": 7.82, "Hall_mobility_cm2_V_s": 8.5, "cell_lengths_A": [4.034, 4.034, 5.203]}, "RPBE": {"Hall_coefficient_1e-10_m3_C": {"field along a": -3.74, "field along c": -5.77, "mean": -4.41}, "resistivity_uohm_cm": {"along a": 29.7, "along c": 50.9, "mean": 34.4}, "mean_free_path_nm": 8.17, "Hall_mobility_cm2_V_s": 13.0, "cell_lengths_A": [4.102, 4.102, 5.419]}}, "the_resistivity's_lab_check": "This method missed its lab check. At room temperature the main method differed from the measured phonon-limited resistivities of 10 compounds by a factor of 1.6 on average (7 too low). Studies of one compound can differ by 70%. It differed from 16 less certain values, most of which include defects' resistance, by a factor of 1.9 on average (15 too low)."}, "Hall_coefficient_at_295_K_for_assumed_scattering_1e-10_m3_C": {"r²SCAN": {"equal_mean_free_paths": {"field along a": -0.153, "field along c": -3.25, "mean": -1.19}, "equal_relaxation_times": {"field along a": -5.53, "field along c": -7.37, "mean": -6.14}}, "PBEsol": {"equal_mean_free_paths": {"field along a": 0.345, "field along c": -1.28, "mean": -0.196}, "equal_relaxation_times": {"field along a": -3.28, "field along c": -3.85, "mean": -3.47}}, "LAK": {"equal_mean_free_paths": {"field along a": -1.21, "field along c": -5.09, "mean": -2.5}, "equal_relaxation_times": {"field along a": -7.36, "field along c": -9.59, "mean": -8.1}}, "HSE06": {"equal_mean_free_paths": {"field along a": -1.27, "field along c": -5.26, "mean": -2.6}, "equal_relaxation_times": {"field along a": -6.54, "field along c": -9.37, "mean": -7.48}}, "r²SCAN with spin–orbit coupling": {"equal_mean_free_paths": {"field along a": -0.16, "field along c": -3.29, "mean": -1.2}, "equal_relaxation_times": {"field along a": -5.55, "field along c": -7.4, "mean": -6.17}}}, "its_mean_for_equal_paths": {"sign": "All 5 methods with a value have it negative, though they share that assumption.", "range_across_methods_1e-10_m3_C": 2.4, "as_percent_of_their_mean_size": 160.0}, "from_that_mean": {"r²SCAN": {"sign": "as of electrons", "Hall_density_1e22_per_cm3": 5.26, "Hall_density_per_atom": 1.34, "Hall_mobility_for_each_nm_of_path_cm2_V_s": 0.423}, "PBEsol": {"sign": "as of electrons", "Hall_density_1e22_per_cm3": 31.9, "Hall_density_per_atom": 8.15, "Hall_mobility_for_each_nm_of_path_cm2_V_s": 0.0807}, "LAK": {"sign": "as of electrons", "Hall_density_1e22_per_cm3": 2.49, "Hall_density_per_atom": 0.636, "Hall_mobility_for_each_nm_of_path_cm2_V_s": 0.773}, "HSE06": {"sign": "as of electrons", "Hall_density_1e22_per_cm3": 2.4, "Hall_density_per_atom": 0.613, "Hall_mobility_for_each_nm_of_path_cm2_V_s": 0.812}, "r²SCAN with spin–orbit coupling": {"sign": "as of electrons", "Hall_density_1e22_per_cm3": 5.19, "Hall_density_per_atom": 1.32, "Hall_mobility_for_each_nm_of_path_cm2_V_s": 0.428}}, "by_band_in_r²SCAN_for_equal_paths": {"about": "The bands near the Fermi level, upwards in energy, but for those with next to no part. Two that a screw axis sticks together on a face of the zone count as one.", "bands": [{"percent_of_the_conductivity": 46.8, "part_of_the_mean_Hall_coefficient_1e-10_m3_C": 7.77}, {"percent_of_the_conductivity": 53.2, "part_of_the_mean_Hall_coefficient_1e-10_m3_C": -8.96}]}, "magnetoresistance": {"about": "The rise of the resistivity in a field, in % and to no finer than 0.001, for equal paths. It depends only on the field times the path. A mean is over fields and currents along x, y and z. These values have no lab check.", "transverse_mean": {"r²SCAN": {"100 T nm": 1.3, "1000 T nm": 46.0}, "PBEsol": {"100 T nm": 1.7, "1000 T nm": 50.0}, "LAK": {"100 T nm": 1.1, "1000 T nm": 45.0}, "HSE06": {"100 T nm": 1.1, "1000 T nm": 45.0}, "r²SCAN with spin–orbit coupling": {"100 T nm": 1.3, "1000 T nm": 46.0}}, "longitudinal_mean": {"r²SCAN": {"100 T nm": 0.82, "1000 T nm": 25.0}, "PBEsol": {"100 T nm": 1.3, "1000 T nm": 31.0}, "LAK": {"100 T nm": 0.62, "1000 T nm": 21.0}, "HSE06": {"100 T nm": 0.67, "1000 T nm": 22.0}, "r²SCAN with spin–orbit coupling": {"100 T nm": 0.82, "1000 T nm": 25.0}}, "in_r²SCAN_at_100_T_nm": {"field along x": {"current along x": 0.65, "current along y": 1.1, "current along z": 1.1}, "field along y": {"current along x": 1.1, "current along y": 0.65, "current along z": 1.1}, "field along z": {"current along x": 1.5, "current along y": 1.5, "current along z": 1.2}}}, "Fermi_surface": {"r²SCAN": {"rho_lambda_1e-16_ohm_m2": {"along a": 25.7, "along c": 34.4, "mean": 28.1}, "mean_speed_1e5_m_s": 6.73, "ballistic_conductance_1e15_S_m2": {"(0001)": 0.245, "(10-10)": 0.281, "(11-20)": 0.283, "(10-11)": 0.265}}, "PBEsol": {"rho_lambda_1e-16_ohm_m2": {"along a": 22.4, "along c": 28.8, "mean": 24.2}, "mean_speed_1e5_m_s": 6.77, "ballistic_conductance_1e15_S_m2": {"(0001)": 0.292, "(10-10)": 0.324, "(11-20)": 0.328, "(10-11)": 0.308}}, "LAK": {"rho_lambda_1e-16_ohm_m2": {"along a": 29.9, "along c": 38.9, "mean": 32.4}, "mean_speed_1e5_m_s": 6.53, "ballistic_conductance_1e15_S_m2": {"(0001)": 0.215, "(10-10)": 0.243, "(11-20)": 0.242, "(10-11)": 0.23}}, "HSE06": {"rho_lambda_1e-16_ohm_m2": {"along a": 29.7, "along c": 38.1, "mean": 32.0}, "mean_speed_1e5_m_s": 7.23, "ballistic_conductance_1e15_S_m2": {"(0001)": 0.218, "(10-10)": 0.245, "(11-20)": 0.244, "(10-11)": 0.232}}, "r²SCAN with spin–orbit coupling": {"rho_lambda_1e-16_ohm_m2": {"along a": 25.7, "along c": 34.6, "mean": 28.1}, "mean_speed_1e5_m_s": 6.73, "ballistic_conductance_1e15_S_m2": {"(0001)": 0.244, "(10-10)": 0.281, "(11-20)": 0.282, "(10-11)": 0.265}}}, "at_0_K": {"Hall_coefficient_1e-10_m3_C": {"r²SCAN": {"equal_mean_free_paths": {"field along a": -0.048, "field along c": -3.12, "mean": -1.07}, "equal_relaxation_times": {"field along a": -5.49, "field along c": -7.38, "mean": -6.12}}}, "largest_change_of_a_component_with_finer_meshes_and_sheets_in_r²SCAN": {"equal_mean_free_paths": {"1e-10_m3_C": 0.005, "percent_of_the_largest_component": 0.2}, "equal_relaxation_times": {"1e-10_m3_C": 0.009, "percent_of_the_largest_component": 0.1}}}, "copper_calculated_likewise": {"Hall_coefficient_at_295_K_1e-10_m3_C": {"with_the_phonons'_scattering": {"r²SCAN": -0.399, "PBEsol": -0.389, "RPBE": -0.477}, "equal_mean_free_paths": {"r²SCAN": -0.357, "PBEsol": -0.358, "LAK": -0.35, "HSE06": -0.375}, "equal_relaxation_times": {"r²SCAN": -0.452, "PBEsol": -0.453, "LAK": -0.444, "HSE06": -0.472}}, "transverse_magnetoresistance_at_100_T_nm_percent": {"r²SCAN": 0.027, "PBEsol": 0.027, "LAK": 0.027, "HSE06": 0.028}}, "structure_in_r²SCAN": {"conventional_cell": {"lengths_A": [4.0581, 4.0581, 5.3697], "angles_deg": [90.0, 90.0, 120.0]}, "primitive_vectors_A": [[4.0581, 0.0, 0.0], [-2.029, 3.5144, 0.0], [0.0, 0.0, 5.3697]], "fractional_sites": [["Ba", 0.0, 0.0, 0.0], ["Si", 0.3333, 0.6667, 0.4365], ["Si", 0.6667, 0.3333, 0.5635]]}, "notes_on_the_results": {"doubts": ["In r²SCAN its bands' parts of the mean Hall coefficient for equal paths nearly cancel, so unequal scattering could change even its sign."]}, "run_times": ["r²SCAN relaxation of the crystal, with a search for lower electronic states, in our DFT code (3 atoms): 44 s on 32 vCPUs (Intel Xeon).", "r²SCAN Fermi sheets at 295 K, with their orbits in a magnetic field, in our DFT code (3 atoms): 29 s on 16 vCPUs (Intel Xeon).", "r²SCAN Fermi sheets at 0 K, with their orbits in a magnetic field, in our DFT code, 2 runs (3 atoms): 9 to 22 s each on 16 vCPUs (AMD EPYC, Intel Xeon).", "PBEsol Fermi sheets at 295 K, with their orbits in a magnetic field, in our DFT code (3 atoms): 69 s on 16 vCPUs (AMD EPYC).", "LAK Fermi sheets at 295 K, with their orbits in a magnetic field, in our DFT code (3 atoms): 55 s on 16 vCPUs (Intel Xeon).", "HSE06 Fermi sheets at 295 K, with their orbits in a magnetic field, in our DFT code (3 atoms): 53 s on 16 vCPUs (Intel Xeon).", "r²SCAN with spin–orbit coupling Fermi sheets at 295 K, with their orbits in a magnetic field, in our DFT code (3 atoms): 109 s on 16 vCPUs (Intel Xeon).", "r²SCAN phonons and their Hall coefficient, in our DFT code (3 atoms): 616 s on 32 vCPUs (AMD EPYC 9755).", "PBEsol relaxation of the crystal, with a search for lower electronic states, in our DFT code (3 atoms): 31 s on 32 vCPUs (AMD EPYC 9755).", "PBEsol phonons and their Hall coefficient, in our DFT code (3 atoms): 1,120 s on 32 vCPUs (Intel Xeon).", "RPBE relaxation of the crystal, with a search for lower electronic states, in our DFT code (3 atoms): 34 s on 32 vCPUs (AMD EPYC 9755).", "RPBE phonons and their Hall coefficient, in our DFT code (3 atoms): 483 s on 32 vCPUs (AMD EPYC 9755)."]}